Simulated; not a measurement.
{"formula": "NiAuO2", "space_group": "R-3m", "property": "relaxed structure and formation energy", "method": {"name": "r²SCAN+U (U = 2.4 eV on Ni)", "program": "our DFT code", "known_error": "On oxides and halides with a U in our tests, it missed measured formation enthalpies by 0.03 eV per atom and volumes by 1% on average. Its competing phases and elements may have used any of our builds. Put on one zero, their energies agreed within 0.13 meV per atom in nine of ten, but about one magnetic run in fifty ended in another state."}, "notes": ["A learned potential took the relaxation's first steps, and DFT finished it. No distortion of lower symmetry was looked for, except any that an order of spins or orbitals brings, so the crystal may be unstable against one.", "The values with spin–orbit coupling rest on a further run, with no atom moved and the spins started along c. All the others leave it out. In our tests on six compounds, our DFT code and VASP differed by 0.01 eV per atom on average in the coupling's effect on the formation energy.", "The hull is built from a list of measured and predicted phases of these elements, in the same method. Most of those were relaxed by a learned potential and then loosely by DFT, which in a few left the potential's cell as it was.", "The energies of the metals with a U, and of O₂, F₂ and Cl₂, each have a shift that is fitted to measured formation enthalpies.", "The states at the Fermi level are averaged over about 0.1 eV.", "The formation energy is relative to Ni's fitted energy, fcc Au and O₂'s fitted energy.", "The relaxed crystal is itself among the listed phases, one from the Materials Project.", "r²SCAN+U can choose the wrong magnetic order, or give one to a crystal that really has none."], "caution": "Some of these results are doubtful; see the notes after them.", "structure": {"cell": {"a": 2.98, "c": 18.051}, "sites": [["Ni", "3a", 0, 0, 0], ["Au", "3b", 0, 0, 0.5], ["O", "6c", 0, 0, 0.3892]], "relaxed_in": "r²SCAN+U (U = 2.4 eV on Ni)", "before_relaxation": {"source": "a calculated one from the Materials Project", "space_group": "R-3m", "cell": {"a": 2.954, "c": 18.106}, "sites": [["Ni", "3a", 0, 0, 0], ["Au", "3b", 0, 0, 0.5], ["O", "6c", 0, 0, 0.3877]]}}, "values": {"formation_energy_eV_per_atom": -0.763, "energy_above_hull_meV_per_atom": 0, "band_gap_eV": 0.0, "states_at_fermi_level_per_eV_per_atom": 0.55, "unenhanced_sommerfeld_coefficient_mJ_per_K2_per_mol_of_atoms": 1.3, "density_g_per_cm3": 10.32, "volume_Å3_per_atom": 11.57, "magnetic_order": "ferromagnetic", "kind_of_order_is_decided_in_this_method": false, "net_moment_μB_per_formula_unit": 1.16, "formation_energy_with_spin_orbit_eV_per_atom": -0.773, "band_gap_with_spin_orbit_eV": 0.0, "states_at_fermi_level_with_spin_orbit_per_eV_per_atom": 0.57, "dimensions_of_bonding": 3, "is_polar": false, "nearest_neighbours_Å": {"Ni–O": 1.99, "Au–O": 2.0}, "neighbours": {"Ni": "6 O at 1.99 Å [NiO₆ octahedron, angles 83 to 97°]", "Au": "2 O at 2.00 Å (180° apart) and 6 Au at 2.98 Å", "O": "3 Ni at 1.99 Å and 1 Au at 2.00 Å"}, "shortest_distances_of_other_pairs_Å": {"Ni–Ni": 2.98, "Ni–Au": 3.47}, "lowest_mixture_of_other_formulas": [{"formula": "NiO", "space_group": "Fm-3m", "share_of_atoms": 0.5, "formation_energy_eV_per_atom": -1.234, "structure_is_from": "the Materials Project"}, {"formula": "Au2O3", "space_group": "Fdd2", "share_of_atoms": 0.417, "formation_energy_eV_per_atom": -0.233, "structure_is_from": "the Materials Project"}, {"formula": "Au", "share_of_atoms": 0.083}], "energy_above_that_mixture_meV_per_atom": -49}, "notes_on_the_results": {"notes": ["Through its 6 O, Ni shares edges with 6 Ni. That count leaves out Au.", "Another structure of this formula, one from the Materials Project in space group P6_3/mmc, lies 1 meV per atom below the crystal, which counts as a tie, and has nearly the same volume.", "The magnetic order is undecided, since the lowest states are too close to rank with confidence.", "Occupations of the d shells' natural orbitals, out of 1 for each spin, with U = 2.4 eV on Ni: Ni, majority 1.00, 0.99 × 2, 0.92 × 2 and minority 0.99 × 3, 0.20 × 2.", "The electrons with a U may settle in several states, and this is the lowest that a search found in this cell.", "The crystal comes out as a metal with its U, which suits insulators: a U favours moments, and an order of charges or orbitals that would open a gap can be missed."]}, "run_times": {"relaxation_and_ground_state": ["The learned potential PET-OMat, first guess at the structure, which DFT may not use (4 atoms): 9 s on 4 vCPUs (AMD EPYC).", "Our DFT code, r²SCAN+U single point, 20 runs: from 5 s (4 atoms, 100 k-points, spin-polarised, light settings) to 26 s (16 atoms, 196 k-points, spin-polarised, light settings) on 4 vCPUs (AMD EPYC), summing to 3.8 min.", "Our DFT code, r²SCAN+U single point, 8 runs (spin-polarised): from 12 s (16 atoms, 200 k-points, light settings) to 43 s (16 atoms, 11×11×11 k-mesh) on 16 vCPUs (AMD EPYC), summing to 3.0 min.", "Our DFT code, r²SCAN+U search for the lowest filling of the orbitals, 2 runs (4 atoms, 50 k-points, spin-polarised, light settings): 5 to 6 s each on 4 vCPUs (AMD EPYC).", "Our DFT code, r²SCAN+U relaxation (4 atoms, 800 k-points, spin-polarised, 5 steps): 19 s on 4 vCPUs (AMD EPYC).", "Our DFT code, r²SCAN+U relaxation, 3 runs (spin-polarised): from 14 s (8 atoms, 384 k-points, 7 steps) to 23 s (4 atoms, 5,324 k-points, 4 steps) on 16 vCPUs (AMD EPYC), summing to 54 s.", "Our DFT code, r²SCAN+U single point with band energies, 2 runs (4 atoms, 5,324 k-points, spin-polarised): 13 s (bands at 43 k-points) and 17 s (bands at 522 k-points) on 16 vCPUs (AMD EPYC).", "Our DFT code, r²SCAN+U single point with density of states (4 atoms, 3,200 k-points, spin-polarised): 13 s on 16 vCPUs (AMD EPYC).", "Our DFT code, r²SCAN+U+SOC single point with density of states (4 atoms, 3,200 k-points): 19 s on 16 vCPUs (AMD EPYC).", "Together these used 96 vCPU-minutes."]}}